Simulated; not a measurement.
{"formula": "Pd2PtGe", "space_group": "Fmmm", "property": "orbital make-up of the electronic states", "method": {"name": "r²SCAN, with Löwdin's projections of the states", "program": "our DFT code", "known_error": "In our tests on 61 crystals, our DFT code and VASP agreed within 0.05 eV on a centre and 1 point on a share nine times in ten, but another choice of orbitals often changes a share by 10 to 60% of itself, and typically moves a centre by 0.1 eV, or by 0.3 for an early metal's d and 0.7 for a metal's p."}, "notes": ["Our DFT code projects the states on free atoms' orbitals, made orthogonal by Löwdin's method, and our own script averages over energy, so counts and shares are approximate.", "A shell's centre is the mean energy of the middle 80% of its filled states, over all its element's atoms, and its marks are the means around their 10% and 90% points. Its count includes its share of the bonds, so a formally empty shell has one too.", "Energies are from the Fermi level, and states are counted down to −12 eV, or −17 for Ge 4s and Ge 4p. A shell may have gaps between its marks, so its centre is a mean and needn't be a level. Weight in a distant band can pull a mark far out, and the centre too.", "Densities of states are of both spins, and are converged to about 5%, except beside narrow peaks and in dips. Those at the Fermi level are averaged over about 0.1 eV, so beside a steep edge they take in its tail.", "The rest of the states lies in shells that aren't named, such as most elements' outer s, or in no orbital, as between the atoms. Most metals' empty p shells aren't projected on, so their neighbours' counts and shares take in part of that weight.", "These states are calculated without spin–orbit coupling, which would split Pt 5d."], "structure": {"cell": {"a": 7.765, "b": 7.771, "c": 7.976}, "sites": [["Pd", "8f", 0.25, 0.25, 0.25], ["Pd", "8g", 0.189, 0, 0], ["Pt", "8h", 0, 0.3074, 0], ["Ge", "8i", 0, 0, 0.2528]], "relaxed_in": "r²SCAN", "starting_structure": "a calculated one, made by putting other elements into a structure from the Materials Project or the Crystallography Open Database and relaxing it with the learned potential PET-OMat"}, "values": {"filled_shells": {"Pd 4d": {"electrons_per_atom": 9.3, "centre_eV": -3.07, "lower_mark_eV": -5.3, "upper_mark_eV": -1.1}, "Pt 5d": {"electrons_per_atom": 9.1, "centre_eV": -3.33, "lower_mark_eV": -5.6, "upper_mark_eV": -1.0}, "Ge 4s": {"electrons_per_atom": 1.5, "centre_eV": -9.22, "lower_mark_eV": -11.0, "upper_mark_eV": -1.6}, "Ge 4p": {"electrons_per_atom": 2.5, "centre_eV": -4.89, "lower_mark_eV": -6.7, "upper_mark_eV": -1.8}}, "states_at_the_fermi_level_per_eV_per_atom": 0.15, "mean_states_per_eV_per_atom_in_ranges_from_the_fermi_level": {"−1.5 to 0 eV": 0.87, "−0.3 to 0 eV": 0.35, "0 to 0.3 eV": 0.14, "0 to 1.5 eV": 0.34}, "shares_at_the_fermi_level_percent": {"Pd 4d": 41, "Pt 5d": 26, "Ge 4p": 15, "Ge 4s": 6, "the rest": 12}, "states_at_the_fermi_level_per_eV_per_atom_of_its_element": {"Pd 4d": 0.12, "Pt 5d": 0.15, "Ge 4s": 0.037, "Ge 4p": 0.085}}, "ground_state": {"method": "r²SCAN", "program": "our DFT code", "energy_above_hull_meV_per_atom": 16, "magnetic_order": "none"}, "notes_on_the_results": {"notes": ["Within 1.5 eV of the Fermi level the density of states, per eV and atom and averaged over about 0.1 eV, is highest (1.57) at the lower end of that range. Within 1.5 eV of the Fermi level it is lowest (0.13) at +0.10 eV."]}, "run_times": {"this_property": ["Our DFT code, r²SCAN single point with density of states (8 atoms, 9×9×9 k-mesh, 17×17×17 k-mesh for the density of states): 37 s on 16 vCPUs (AMD EPYC)."]}}